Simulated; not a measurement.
{"formula": "CuSn", "space_group": "P6_3/mmc", "property": "surface energy and work function", "of": {"face": "(0 0 0 1)", "terminations": ["Cu, with Sn at 1.25 Å beneath it as cut", "Sn, with Cu at 1.25 Å beneath it as cut"]}, "method": {"name": "r²SCAN on a slab", "program": "dft", "known_error": "In our r²SCAN tests, work functions were 0.2 eV too low on average and up to 0.7 (37 faces of 16 crystals), and five elements' mean surface energies within 21% of measurement; compounds' are untested."}, "notes": ["The surface stress is rough: in our test on one face of a metal, it went from 0.8 to 1.9 N/m with the mesh and the thickness.", "The cut breaks 20.3 Cu–Sn (2.70 Å) and 6.8 Cu–Cu (2.51 Å) bonds per nm², for the two new faces together.", "The slab's two sides differ, so its energy and stress are their means, and any pair of numbers is in the order of the terminations.", "The slab is bare and stoichiometric. A learned potential (PET-OMat) chose its cut and starting positions, from which r²SCAN relaxed it, with its middle held. A reconstruction may have been missed, and no other thickness was tried.", "The values leave out spin–orbit coupling.", "The remaining notes are on the crystal's structure and ground state.", "r²SCAN puts grey tin, the reference for Sn, about 0.1 eV per atom too far below white tin, the metal (against the real difference in Mehl et al., arXiv:2010.07168). So a metal's formation energy can be about 0.1 eV too high for each Sn atom, as our fit to measured intermetallics also finds, with a wide scatter. That changes its energy above the hull only where elemental Sn is a competing phase."], "caution": "Some of these results are doubtful; see the notes after them.", "values": {"mean_surface_energy_J_per_m2": 1.17, "work_function_eV": [4.08, 4.45], "mean_tensile_surface_stress_averaged_over_directions_N_per_m": 1.0, "outer_atoms_move_out_from_slab_middle_A": [{"Cu": -0.14}, {"Sn": -0.02}]}, "structure": {"cell": {"a": 4.135, "c": 5.021}, "sites": [["Cu", "2a", 0, 0, 0], ["Sn", "2c", "1/3", "2/3", 0.25]], "relaxed_in": "r²SCAN", "starting_structure": "a calculated one from the Materials Project", "slab": {"atoms": 12, "thickness_A": 15.1, "surface_cell": {"a": 4.13, "b": 4.13, "gamma": 120.0}}}, "ground_state": {"method": "r²SCAN", "program": "dft", "energy_above_hull_meV_per_atom": 11, "magnetic_order": "none"}, "notes_on_the_results": {"notes": ["The final run, on a finer mesh than the relaxation's, leaves forces of up to 0.09 eV/Å, so the moves are rough.", "Another cut of this face gives 1.12 J/m²."]}, "run_times": {"this_property": ["The learned potential PET-OMat, first guess at the structure, which DFT may not use (4 atoms): 10 s on 4 vCPUs (AMD EPYC).", "The learned potential PET-OMat, screening and relaxations of candidate slabs, 4 runs (at most 112 atoms): from 19 s (1 face) to 1.7 min (13 faces) on 16 vCPUs, summing to 2.8 min.", "r²SCAN relaxation in a fixed cell, 5 runs (cell with vacuum): from 44 s (12 atoms, 81 k-points, 5 steps) to 17 min (40 atoms, 30 k-points, 5 steps) on 16 vCPUs, summing to 27 min.", "r²SCAN single point, 6 runs: from 12 s (8 atoms, 1,456 k-points) to 3.5 min (20 atoms, 196 k-points, cell with vacuum) on 16 vCPUs, summing to 8.2 min.", "r²SCAN single point, 4 runs: from 5 s (4 atoms, 2,548 k-points) to 62 s (4 atoms, 4,508 k-points) on 4 vCPUs (AMD EPYC), summing to 2.1 min.", "Together these used 10 vCPU-hours.", "These runs were for 5 cuts of its faces together."]}}